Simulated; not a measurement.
{"formula": "ZnSbF5", "space_group": "C2/c", "property": "elastic stiffness", "method": {"name": "r²SCAN, from the stresses under strains of about 1% with the atoms relaxed, at 0 K", "program": "dft", "known_error": "In our tests of r²SCAN on semiconductors and insulators without moments, the bulk modulus was typically 6% from the measured one (167 crystals), and the shear modulus 4%, mostly too high (57)."}, "notes": ["The constants are the independent ones, in Voigt's notation, with x along a and y in the plane of a and b.", "The first three moduli are a polycrystal's, as Hill's means of Reuss's and Voigt's bounds, and they give the sound speeds and the Debye temperature. The hydrostatic bulk modulus is a single crystal's, in the limit of zero pressure. The minimum conductivity is Cahill's estimate of what vibrations alone would carry in the same solid fully disordered, at high temperature, and isn't the crystal's.", "An elastically stable crystal can still have unstable vibrations.", "The values leave out spin–orbit coupling.", "The remaining notes are on the crystal's structure and ground state.", "The gap of a halide in r²SCAN is typically 25 to 35% too narrow, by our tests."], "caution": "Some of these results are doubtful; see the notes after them.", "structure": {"cell": {"a": 8.247, "b": 6.887, "c": 7.644, "beta": 109.52}, "sites": [["Zn", "4a", 0, 0, 0], ["Sb", "4e", 0, 0.4947, 0.25], ["F", "4e", 0, 0.0602, 0.25], ["F", "8f", 0.051, 0.3044, 0.5881], ["F", "8f", 0.2511, 0.0619, 0.0832]], "relaxed_in": "r²SCAN", "starting_structure": "a calculated one from the Alexandria database"}, "values": {"bulk_modulus_GPa": 41.9, "shear_modulus_GPa": 15.8, "young_modulus_GPa": 42.0, "poisson_ratio": 0.33, "elastically_stable": true, "elastic_constants_GPa": {"C11": 66.8, "C12": 14.2, "C13": 38.2, "C22": 64.9, "C23": 34.2, "C33": 123, "C44": 18.4, "C55": 41.0, "C66": 3.7, "C15": 29.3, "C25": -8.5, "C35": -4.9, "C46": -4.7}, "density_g_per_cm3": 4.58, "hydrostatic_bulk_modulus_GPa": 36.3, "bulk_modulus_bounds_GPa": [36.3, 47.6], "shear_modulus_bounds_GPa": [7.7, 23.8], "universal_anisotropy_index": 11, "bulk_over_shear_modulus": 2.66, "young_moduli_along_x_y_z_GPa": [30.2, 51.6, 80.6], "linear_compressibilities_along_x_y_z_per_TPa": [17.9, 10.5, -0.76], "longitudinal_sound_speed_km_per_s": 3.71, "transverse_sound_speed_km_per_s": 1.86, "mean_sound_speed_km_per_s": 2.08, "debye_temperature_K": 253, "minimum_lattice_thermal_conductivity_W_per_m_K": 0.69}, "ground_state": {"method": "r²SCAN", "program": "dft", "energy_above_hull_meV_per_atom": 64, "magnetic_order": "none"}, "notes_on_the_results": {"notes": ["The crystal is so anisotropic that its polycrystal's shear modulus, and what follows from that, is only a rough guide.", "The remaining notes are on the crystal's structure and ground state.", "Another structure of this formula, one from the Materials Project in space group P2_1/c, lies 28 meV per atom below the crystal."]}, "run_times": {"this_property": ["r²SCAN relaxation in a fixed cell for the elastic constants, 9 runs (14 atoms, 120 k-points): from 7 s (1 step) to 21 s (6 steps) on 16 vCPUs (AMD EPYC), summing to 2.0 min."]}}